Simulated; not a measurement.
{"formula": "HfZrRh4Zn2", "space_group": "P4/mmm", "property": "electric field gradients and quadrupole couplings", "method": {"name": "r²SCAN", "program": "dft", "known_error": "In our tests on 74 crystals, 83 quadrupole couplings of various elements lay typically 10% from the measured ones, and within 25% four times in five, though small ones can be far off."}, "notes": ["The gradients are for atoms at rest. Vzz is the tensor's principal value of largest size. A coupling is the size of eQVzz/h, for the isotope's tabulated quadrupole moment Q (Stone, IAEA, INDC(NDS)-0833, 2021). A site's number counts its element's sites in the structure's order.", "Spin–orbit coupling is left out, which can move the gradients at and beside Hf. In our tests it moved some heavy elements' by next to nothing, and Bi's in Bi₂Se₃ by over half."], "caution": "Some of these results are doubtful; see the notes after them.", "values": {"sites": {"Hf": {"Vzz_1e21_V_per_m2": null}, "Zr": {"Vzz_1e21_V_per_m2": 0.28, "asymmetry": 0.0, "isotope": "91Zr", "quadrupole_coupling_size_MHz": 1.18, "highest_NQR_line_MHz": 0.355}, "Rh": {"Vzz_1e21_V_per_m2": 0.41, "asymmetry": 0.55}, "Zn1": {"Vzz_1e21_V_per_m2": 0.14, "asymmetry": 0.0, "Vzz_axis": "along c", "isotope": "67Zn", "quadrupole_coupling_size_MHz": 0.42, "highest_NQR_line_MHz": 0.126}, "Zn2": {"Vzz_1e21_V_per_m2": -0.11, "asymmetry": 0.0, "Vzz_axis": "along c", "isotope": "67Zn", "quadrupole_coupling_size_MHz": 0.334, "highest_NQR_line_MHz": 0.1}}}, "structure": {"cell": {"a": 4.415, "c": 6.24}, "sites": [["Hf", "1a", 0, 0, 0], ["Zr", "1d", 0.5, 0.5, 0.5], ["Rh", "4i", 0, 0.5, 0.2482], ["Zn", "1b", 0, 0, 0.5], ["Zn", "1c", 0.5, 0.5, 0]], "relaxed_in": "r²SCAN", "starting_structure": "a calculated one from the Open Quantum Materials Database"}, "ground_state": {"method": "r²SCAN", "program": "dft", "energy_above_hull_meV_per_atom": 0, "magnetic_order": "none"}, "notes_on_the_results": {"notes": ["In 10²¹ V/m², Vzz comes out as −0.51 (asymmetry 0.00) at Hf. That isn't given as a value, since it changes much with the k-points.", "At Zn1, a coarser mesh of k-points changes the gradient by 16%.", "At Zn2, a coarser mesh of k-points changes the gradient by 9%.", "At Zr and Rh, a coarser mesh of k-points may change the gradient by up to a quarter, or by 0.04 × 10²¹ V/m² where it is small."]}, "run_times": {"this_property": ["r²SCAN single point with electric field gradients (8 atoms, 3,042 k-points): 16 s on 16 vCPUs (AMD EPYC).", "r²SCAN single point with electric field gradients (8 atoms, 1,400 k-points): 31 s on 4 vCPUs (AMD EPYC).", "Together these used 6.3 vCPU-minutes."]}}